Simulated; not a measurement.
{"formula": "Bi6FeP2O14F2", "space_group": "C2/c", "property": "refractive index and optical absorption", "method": {"name": "r²SCAN+U by independent particles, moved to HSE06's gap, without excitons, local fields, phonons or spin–orbit coupling", "program": "dft", "known_error": "We have no test on magnets, and in our tests on 54 other crystals with direct gaps over 1.2 eV, it missed the refractive index measured below the gap by 3% on average."}, "notes": ["In a magnet one shift for all transitions is crude, and those within an ion's own shell, which colour many such crystals, are missing. If p, d or f levels of Bi form a band edge, spin–orbit coupling mixes them, which can brighten a weak or forbidden transition, though not one that parity forbids, and can shrink the spread between polarisations.", "Spin–orbit coupling, which is left out, narrows the band gap by an estimated 0.41 eV, and may move the onsets by as much. A solar cell's efficiency could be far from this one.", "The onsets share the error of HSE06's gap. In our tests on 44 magnetic insulators of 3d metals, HSE06 missed the measured gap, mostly an edge of absorption, by 0.7 eV on average, and was usually too wide.", "The remaining notes are on the crystal's structure and ground state.", "In our tests on oxides, the gap in r²SCAN with a U missed measured ones by 0.5 eV on average, and was about as often too wide as too narrow.", "With spin–orbit coupling a gap in r²SCAN+U is usually too narrow, so it needn't be nearer the real one than the gap without.", "r²SCAN+U can choose the wrong magnetic order, or give one to a crystal that really has none."], "caution": "The crystal's structure or ground state is in some doubt; see the notes after the results.", "values": {"refractive_index_at_long_wavelengths": 2.08, "electronic_permittivity": 4.32, "refractive_index_at_589_nm": 2.15, "refractive_index_at_589_nm_by_polarisation": {"at 7° from c": 2.09, "nearly perpendicular to the bc plane": 2.17, "along b": 2.18}, "birefringence_at_long_wavelengths": 0.076, "birefringence_at_589_nm": 0.086, "abbe_number": null, "onset_of_direct_absorption_at_1_per_μm_eV": 3.91, "onset_above_band_gap_eV": 1.9, "onset_of_direct_absorption_at_10_per_μm_eV": 4.61, "direct_absorption_at_589_nm_per_μm": 0, "efficiency_of_an_ideal_solar_cell_0.5_μm_thick_by_direct_absorption_percent": 1.5}, "structure": {"cell": {"a": 16.78, "b": 5.58, "c": 16.849, "beta": 108.42}, "sites": [["Bi", "8f", 0.064, 0.6046, 0.1697], ["Bi", "8f", 0.103, 0.0736, 0.324], ["Bi", "8f", 0.2035, 0.0599, 0.1698], ["Fe", "4a", 0, 0, 0], ["P", "8f", 0.1277, 0.4793, -0.0046], ["O", "4e", 0, 0.2949, 0.25], ["O", "4e", 0, 0.8135, 0.25], ["O", "8f", 0.0691, -0.0339, 0.1159], ["O", "8f", 0.0913, 0.2414, 0.9579], ["O", "8f", 0.0712, 0.3099, 0.4605], ["O", "8f", 0.1675, 0.1967, 0.7593], ["O", "8f", 0.1698, 0.295, 0.2548], ["O", "8f", 0.1658, 0.4771, 0.0906], ["F", "8f", 0.2069, 0.4822, 0.4636]], "relaxed_in": "r²SCAN+U (U = 2.5 eV on Fe)", "starting_structure": "a calculated one from the Materials Project"}, "ground_state": {"method": "r²SCAN+U", "program": "dft", "energy_above_hull_meV_per_atom": 67, "magnetic_order": "antiferromagnetic"}, "notes_on_the_results": {"notes": ["Every transition is moved up by 0.42 eV, which makes the least direct gap 2.01 eV, as in HSE06. That is also its band gap.", "The transition across r²SCAN+U's least direct gap is forbidden or nearly so: its Kane energy 2|p|²/m is under 0.01 eV. The first transition at that point whose mean Kane energy is 1 eV or more lies 2.64 eV higher.", "Direct absorption that is under 1 per μm, but can still matter in a thick piece, begins at the least direct gap of 2.01 eV.", "Some polarisation reaches 1 per μm at 3.59 eV, and at 4.03 eV all of them do, a spread of 0.45 eV. The first polarisation lies at 45° from c and the last at 18° from a, 77° apart. In between, the strongest absorption falls back to 1.5 per μm, at 3.86 eV.", "Up to 9 eV, the mean ε₂, smoothed by 0.1 eV, has a peak of 6.3 at 7.4 eV.", "The mean index rises by 0.0527 from 656 to 486 nm, for an Abbe number of 21.8, which doesn't count, since the crystal absorbs at or near those wavelengths.", "Sunlight (AM1.5G) offers 14.4 mA/cm² above the band gap of 2.01 eV, of which a film 500 nm thick on a mirror, with no reflection at its front, absorbs 1.0. With only the radiative loss of a perfect absorber with that gap, a film's efficiency would be 1.5%.", "The remaining notes are on the crystal's structure and ground state.", "The crystal's relaxation moved far from the starting structure.", "The ground state's band edges weren't searched for again with spin–orbit coupling, so its gap with that may be too wide."]}, "run_times": {"this_property": ["HSE06 single point with band energies, 2 runs (100 atoms, 4 k-points, bands at 1 k-point, spin-polarised): 1.7 min each on 32 vCPUs (AMD EPYC).", "PBEsol+U single point, 2 runs (100 atoms, 4 k-points, spin-polarised): 17 to 22 s each on 16 vCPUs.", "PBEsol+U search for the lowest filling of the orbitals (100 atoms, 4 k-points, spin-polarised, light settings): 2.4 min on 16 vCPUs (Intel Xeon).", "r²SCAN+U single point with independent-particle optics (100 atoms, 40 k-points, 20-point k-mesh for the optics, 759 bands, k·p interpolation between the k-points, spin-polarised): 17 min on 16 vCPUs (Intel Xeon).", "r²SCAN+U single point with independent-particle optics (100 atoms, 40 k-points, 1 k-point for the optics, 163 empty bands, spin-polarised): 13 min on 32 vCPUs (Intel Xeon).", "Together these used 14 vCPU-hours."]}}